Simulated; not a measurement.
{"formula": "Cs2MnSiO4", "space_group": "Cmc2_1", "property": "band gap", "method": {"name": "HSE06, without phonons or spin–orbit coupling", "program": "dft"}, "notes": ["Excitations within a partly filled d shell can absorb light far below this gap.", "Coordinates of k are in the reciprocal axes of the conventional cell.", "The remaining notes are on the crystal's structure and ground state.", "r²SCAN+U can choose the wrong magnetic order, or give one to a crystal that really has none."], "values": {"band_gap_eV": 4.03, "gap_type": "indirect, but nearly direct", "valence_top_at": "zone-boundary point k = (0, 1, 0.5)", "conduction_bottom_at": "Γ", "least_direct_gap_eV": 4.05, "least_direct_gap_at": "Γ", "sizes_of_the_largest_moments_within_atomic_spheres_μB": {"Mn": 3.99}}, "structure": {"cell": {"a": 5.955, "b": 12.579, "c": 8.212}, "sites": [["Cs", "4a", 0, 0.0776, 0], ["Cs", "4a", 0, 0.4099, 0.1446], ["Mn", "4a", 0, 0.2057, 0.4197], ["Si", "4a", 0, 0.3064, 0.7076], ["O", "4a", 0, 0.1771, 0.6716], ["O", "4a", 0, 0.3577, 0.522], ["O", "8b", 0.2229, 0.3455, 0.8067]], "relaxed_in": "r²SCAN+U (U = 1.7 eV on Mn)", "starting_structure": "a calculated one from the Open Quantum Materials Database"}, "ground_state": {"method": "r²SCAN+U", "program": "dft", "energy_above_hull_meV_per_atom": 0, "band_gap_eV": 3.19, "magnetic_order": "antiferromagnetic"}, "notes_on_the_results": {"on_the_method": {"known_error": "We have no test on such salts of divalent manganese, and in our tests on ten ionic halides without moments, to which it gave 4 to 6 eV, HSE06 was 1.1 to 2.6 eV narrower than the measured band gap."}}, "run_times": {"this_property": ["HSE06 single point (16 atoms, 32 k-points, spin-polarised): 20 s on 16 vCPUs (AMD EPYC)."]}}